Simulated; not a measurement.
{"formula": "SrPd3S4", "space_group": "Pm-3n", "property": "electric field gradients and quadrupole couplings", "method": {"name": "r²SCAN", "program": "dft", "known_error": "In our tests on 74 crystals, 83 quadrupole couplings of various elements lay typically 10% from the measured ones, and within 25% four times in five, though small ones can be far off."}, "notes": ["The gradients are for atoms at rest. Vzz is the tensor's principal value of largest size. A coupling is the size of eQVzz/h, for the isotope's tabulated quadrupole moment Q (Stone, IAEA, INDC(NDS)-0833, 2021)."], "caution": "The crystal's structure or ground state is in some doubt; see the notes after the results.", "values": {"sites": {"Sr": {"Vzz_1e21_V_per_m2": 0.0}, "Pd": {"Vzz_1e21_V_per_m2": null}, "S": {"Vzz_1e21_V_per_m2": -18.0, "asymmetry": 0.0, "Vzz_axis": "along ⟨111⟩", "isotope": "33S", "quadrupole_coupling_size_MHz": 30.2, "highest_NQR_line_MHz": 15.1}}}, "structure": {"cell": {"a": 6.744}, "sites": [["Sr", "2a", 0, 0, 0], ["Pd", "6c", 0.25, 0, 0.5], ["S", "8e", 0.25, 0.25, 0.25]], "relaxed_in": "r²SCAN", "starting_structure": "a calculated one from the Open Quantum Materials Database"}, "ground_state": {"method": "r²SCAN", "program": "dft", "energy_above_hull_meV_per_atom": 44, "magnetic_order": "none"}, "notes_on_the_results": {"notes": ["In 10²¹ V/m², Vzz comes out as −5.02 (asymmetry 0.00) at Pd. That isn't given as a value, since it's what is left of large parts that cancel, on which our codes have disagreed.", "Among the atoms of S, Vzz lies along 4 different directions.", "By Löwdin's projections, S's p orbital along the axis of Vzz holds 1.75 electrons, and the two across it 1.40 each on average. These counts move charge from anions to cations, so they compare only between sites with like neighbours, and to about 0.03 electron. In our tests such counts followed large changes of a gradient, but not always those of about 10%.", "The remaining notes are on the crystal's structure and ground state.", "The ground state's bands, in r²SCAN, touch or overlap only slightly, and that functional can close a real gap."]}, "run_times": {"this_property": ["r²SCAN single point with electric field gradients (16 atoms, 686 k-points): 7 s on 16 vCPUs (AMD EPYC).", "r²SCAN single point with electric field gradients (16 atoms, 500 k-points): 14 s on 4 vCPUs (AMD EPYC).", "r²SCAN single point (16 atoms, 500 k-points): 21 s on 4 vCPUs (AMD EPYC).", "Together these used 4.2 vCPU-minutes."]}}